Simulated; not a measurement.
{"formula": "Bi6VO12", "space_group": "R-3", "property": "optical response and colour of a metal", "method": {"name": "r²SCAN", "program": "dft", "known_error": "In our tests on 21 metals, its reflectance near 633 nm missed the measured one by 4 percentage points in the median, but by 19 to 28 in copper, TiN and AuAl₂, and in an earlier test by 38 in VN."}, "notes": ["The spectrum is that of independent particles, without local fields or spin–orbit coupling. The free electrons' damping isn't calculated, but taken as 0.1 eV. The transitions between bands are smeared by 0.1 eV, and their lifetimes, which would smooth peaks and dips, are left out.", "A reflectance is a flat surface's at normal incidence, and the colour is that of its mirror reflection in daylight. They and ε are means over polarisations. The film is free-standing and has that mean ε, and the sunlight is AM1.5G. The sphere is far smaller than the wavelength, and a value for a range is a mean over photon energy. The dip is the lowest clear local minimum from 390 to 750 nm, and its place is only rough.", "Correlation, which makes the electrons of a narrow d band heavier, is left out, so the real plasma energies are probably lower.", "The lowest plasmon is taken as the first energy at which ε₁ rises through zero with an ε₂ under 2, or under 5 if that zero is sharp. The strongest peak of energy loss can lie far higher. Over 8 eV ε₁ often grazes zero, so the plasmon can be many eV wide, and another zero could have counted. Its energy hasn't been tested against measurement."], "caution": "The crystal's structure or ground state is in some doubt; see the notes after the results.", "structure": {"cell": {"a": 10.185, "c": 9.321}, "sites": [["Bi", "18f", 0.0494, 0.2452, 0.6642], ["V", "3a", 0, 0, 0], ["O", "18f", 0.0419, 0.1713, 0.8865], ["O", "18f", 0.0408, 0.2048, 0.3869]], "relaxed_in": "r²SCAN", "starting_structure": "a calculated one from the Alexandria database"}, "values": {"unscreened_plasma_energy_of_free_electrons_eV": 1.61, "least_unscreened_plasma_energy_over_polarisations_eV": 0.94, "polarisation_of_plasmon_and_onset": "across c", "lowest_plasmon_eV": 10.6, "interband_onset_eV": null, "reflectance_percent": {"450 nm": 16, "550 nm": 34, "633 nm": 32, "650 nm": 30}, "permittivity_at_633_nm": {"ε1": 11, "ε2": 5.4}, "dip_in_reflectance": {"wavelength_nm": 450, "reflectance_percent": 16}, "interband_ε2": {"0.5 eV": 3.5, "0.75 eV": 3.6, "1 eV": 2.4, "1.25 eV": 1.4, "1.5 eV": 1.5, "2 eV": 6.6, "3 eV": 1.8, "5 eV": 6.5}, "colour_CIELAB": {"L*": 64, "a*": -9, "b*": 24, "C*": 25}, "sunlight_absorbed_by_an_opaque_piece_percent": 75, "daylight_through_a_10_nm_film_percent": 50, "width_of_hyperbolic_range_eV": 0.14, "absorption_of_a_small_sphere_in_water_um2_per_um3": {"400 to 700 nm": 11, "700 to 1350 nm": 3.1}, "mean_interband_ε2_from_800_to_2500_nm": 2.4}, "ground_state": {"method": "r²SCAN", "program": "dft", "energy_above_hull_meV_per_atom": 103, "magnetic_order": "none"}, "notes_on_the_results": {"notes": ["The free electrons' plasma energy is 1.61 eV (1.9 across c and 0.9 along c). The plasmon is given for light polarised across c, where the crystal conducts best. That polarisation's ε₁ first rises through zero at 0.72 eV, but with an ε₂ of 5.6 that is too damped to count as a plasmon. The lowest zero that is sharp, or has little loss, is the plasmon at 10.60 eV.", "Up to 8 eV, the mean ε₂ of the transitions between bands has local peaks of 8.2 at 2.2 eV and 6.9 at 5.2 eV. For light polarised across c, the ε₂ of the transitions between bands is already over 1 at 0.3 eV, the lowest energy that is looked at, so no onset is given. But it falls under 1 higher up. Counting only energies below 5 eV, it stays there longest from 1.32 eV, and that stretch ends at 1.77 eV. A clear window, in which it stays under 1 just above the plasmon, is looked for only where the plasmon lies under 5 eV.", "At 633 nm, by axis, ε is 13 + 7.3i across c and 7.4 + 1.6i along c. Depending on the polarisation, it reflects 36% across c and 22% along c, a contrast of 15 points by the unrounded values.", "Between 0.5 and 5 eV, a small sphere of it in water absorbs with its most prominent peak at 2.48 eV, where its cross-section for each volume is 24 μm² per μm³ and ε is 0.36 + 4.8i for the polarisation that absorbs most. By 5 eV that cross-section has risen further, to 29. The sphere's plasmon needs ε₁ near −3.5 and a small ε₂.", "From 0.40 eV to 0.54 eV the crystal is hyperbolic: ε₁ is negative for one polarisation and positive for another, and in both larger in size than ε₂. The loss matters least at 0.44 eV, where ε is −15 + 11i across c and 3.6 + 2.1i along c. Its lower end is set by the positive ε₁, and just beyond it ε is 2.3 + 2.7i along c. Its upper end is set by the negative ε₁, and just beyond it ε is −5.8 + 6.1i across c.", "The remaining notes are on the crystal's structure and ground state.", "By learned potentials' estimate, a mixture with Bi₃VO₇ (from OQMD, space group P-1), which is large and not calculated here, lies about 6 meV per atom below the lowest calculated mixture of competing phases. That is too little for an estimate to count, so the energy above the hull may be too low. The estimate rests on a structure that a learned potential relaxed, and DFT didn't.", "The ground state's Fermi level lies about 0.3 eV below a gap of about 1.5 eV, with 1 hole between them for every 19 atoms."]}, "run_times": {"this_property": ["r²SCAN single point with independent-particle optics (19 atoms, 250 k-points, 91 empty bands): 60 min on 16 vCPUs (AMD EPYC)."]}}